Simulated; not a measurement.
{"formula": "C14H8AsF8N3S", "space_group": "C2/c", "property": "electric field gradients and quadrupole couplings", "method": {"name": "r²SCAN+rVV10", "program": "dft", "known_error": "In our tests on 74 crystals, 83 quadrupole couplings of various elements lay typically 10% from the measured ones, and within 25% four times in five, though small ones can be far off."}, "notes": ["The gradients are for atoms at rest. Vzz is the tensor's principal value of largest size. A coupling is the size of eQVzz/h, for the isotope's tabulated quadrupole moment Q (Stone, IAEA, INDC(NDS)-0833, 2021). A site's number counts its element's sites in the structure's order.", "Our tests had no ²H, and no ¹⁴N in a molecule. Where water or a CH₃, NH₃ or NH₄ group turns, a measured coupling is an average, and can be far smaller."], "caution": "Some of these results are doubtful; see the notes after them.", "structure": {"cell": {"a": 14.586, "b": 15.842, "c": 7.918, "beta": 120.86}, "sites": [["C", "8f", 0.0875, 0.1237, 0.2818], ["C", "8f", 0.1521, 0.4299, 0.6755], ["C", "8f", 0.1623, 0.483, 0.1902], ["C", "8f", 0.1683, 0.0131, 0.7838], ["C", "8f", 0.1756, 0.0753, 0.2979], ["C", "8f", 0.2338, 0.3836, 0.6811], ["C", "8f", 0.2499, 0.4399, 0.2086], ["H", "8f", 0.0822, 0.4001, 0.6628], ["H", "8f", 0.0986, 0.0443, 0.7688], ["H", "8f", 0.2293, 0.3155, 0.6742], ["H", "8f", 0.2529, 0.3717, 0.2161], ["As", "4e", 0, 0.7667, 0.25], ["N", "4e", 0, 0.0833, 0.25], ["N", "8f", 0.1001, 0.2098, 0.3014], ["S", "4e", 0, 0.2638, 0.25], ["F", "8f", 0.0738, 0.1557, 0.9208], ["F", "8f", 0.0737, 0.3108, 0.9216], ["F", "8f", 0.084, 0.4385, 0.1894], ["F", "8f", 0.0908, 0.2324, 0.6677]], "relaxed_in": "r²SCAN+rVV10", "starting_structure": "a measured one from the Crystallography Open Database"}, "values": {"sites": {"C1": {"Vzz_1e21_V_per_m2": 3.5, "asymmetry": 0.93}, "C2": {"Vzz_1e21_V_per_m2": 2.54, "asymmetry": 0.28}, "C3": {"Vzz_1e21_V_per_m2": -4.86, "asymmetry": 0.47}, "C4": {"Vzz_1e21_V_per_m2": 3.75, "asymmetry": 0.22}, "C5": {"Vzz_1e21_V_per_m2": 1.79, "asymmetry": 0.87}, "C6": {"Vzz_1e21_V_per_m2": 3.67, "asymmetry": 0.16}, "C7": {"Vzz_1e21_V_per_m2": 2.51, "asymmetry": 0.28}, "H1": {"Vzz_1e21_V_per_m2": 2.86, "asymmetry": 0.07, "isotope": "2H", "quadrupole_coupling_size_MHz": 0.198, "highest_NQR_line_MHz": 0.152}, "H2": {"Vzz_1e21_V_per_m2": 2.84, "asymmetry": 0.04, "isotope": "2H", "quadrupole_coupling_size_MHz": 0.196, "highest_NQR_line_MHz": 0.149}, "H3": {"Vzz_1e21_V_per_m2": 2.86, "asymmetry": 0.04, "isotope": "2H", "quadrupole_coupling_size_MHz": 0.197, "highest_NQR_line_MHz": 0.15}, "H4": {"Vzz_1e21_V_per_m2": 2.86, "asymmetry": 0.06, "isotope": "2H", "quadrupole_coupling_size_MHz": 0.198, "highest_NQR_line_MHz": 0.151}, "As": {"Vzz_1e21_V_per_m2": 1.98, "asymmetry": 0.1, "Vzz_axis": "towards a neighbouring F", "isotope": "75As", "quadrupole_coupling_size_MHz": 14.9, "highest_NQR_line_MHz": 7.45}, "N1": {"Vzz_1e21_V_per_m2": -9.94, "asymmetry": 0.18, "isotope": "14N", "quadrupole_coupling_size_MHz": 4.91, "highest_NQR_line_MHz": 3.91}, "N2": {"Vzz_1e21_V_per_m2": -7.62, "asymmetry": 0.07, "isotope": "14N", "quadrupole_coupling_size_MHz": 3.77, "highest_NQR_line_MHz": 2.89}, "S": {"Vzz_1e21_V_per_m2": -17.2, "asymmetry": 0.38, "isotope": "33S", "quadrupole_coupling_size_MHz": 28.9, "highest_NQR_line_MHz": 14.8}, "F1": {"Vzz_1e21_V_per_m2": 19.2, "asymmetry": 0.02}, "F2": {"Vzz_1e21_V_per_m2": 19.5, "asymmetry": 0.01}, "F3": {"Vzz_1e21_V_per_m2": 26.9, "asymmetry": 0.25}, "F4": {"Vzz_1e21_V_per_m2": 18.6, "asymmetry": 0.03}}}, "ground_state": {"method": "r²SCAN+rVV10", "program": "dft", "energy_above_hull_meV_per_atom": 277, "magnetic_order": "none"}, "notes_on_the_results": {"notes": ["By Löwdin's projections, As's p orbital along the axis of Vzz holds 0.56 electrons, and the two across it 0.56 each on average. These counts move charge from anions to cations, so they compare only between sites with like neighbours, and to about 0.03 electron. In our tests an imbalance of under 0.2 electron followed the gradient poorly.", "Where the asymmetry is near 1, Vzz's sign and axis say little.", "The remaining notes are on the crystal's structure and ground state.", "Its volume ends 6% smaller than in the measured structure from which it began. The calculation leaves out thermal and zero-point expansion.", "In our tests on crystals of molecules, so narrow a gap in r²SCAN+rVV10 was typically 25 to 40% narrower than HSE06's, which may itself be too narrow."]}, "run_times": {"this_property": ["r²SCAN+rVV10 single point with electric field gradients (70 atoms, 60 k-points): 46 s on 16 vCPUs (Intel Xeon).", "r²SCAN+rVV10 single point (70 atoms, 60 k-points): 80 s on 16 vCPUs (Intel Xeon).", "Together these used 34 vCPU-minutes."]}}